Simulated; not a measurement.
{"formula": "Ag2TiSnS4", "space_group": "Pmn2_1", "property": "orbital make-up of the electronic states", "method": {"name": "r²SCAN, with Löwdin's projections of the states", "program": "our DFT code", "known_error": "In our tests on 61 crystals, our DFT code and VASP agreed within 0.05 eV on a centre and 1 point on a share nine times in ten, but another choice of orbitals often changes a share by 10 to 60% of itself, and typically moves a centre by 0.1 eV, or by 0.3 for an early metal's d and 0.7 for a metal's p."}, "notes": ["Our DFT code projects the states on free atoms' orbitals, made orthogonal by Löwdin's method, and our own script averages over energy, so counts and shares are approximate.", "A shell's centre is the mean energy of the middle 80% of its filled states, over all its element's atoms, and its marks are the means around their 10% and 90% points. Its count includes its share of the bonds, so a formally empty shell has one too.", "Energies are from the valence-band top, and states are counted down to −12 eV, or −17 for Ti 3d, Sn 5s, Sn 5p and S 3p. A shell may have gaps between its marks, so its centre is a mean and needn't be a level. Weight in a distant band can pull a mark far out, and the centre too.", "The shares of the highest filled and the lowest empty state are means over any states that are degenerate with them. Those within 0.3 eV can differ, since a flatter band nearby can outweigh that state.", "The rest of the states lies in shells that aren't named, such as most elements' outer s, or in no orbital, as between the atoms. Most metals' empty p shells aren't projected on, so their neighbours' counts and shares take in part of that weight.", "These states are calculated without spin–orbit coupling, which would split Sn 5p.", "The remaining notes are on the crystal's structure and ground state.", "r²SCAN puts Cu's and Ag's filled d levels too high, so such a compound's gap is typically 0.6 to 1.1 eV too narrow, and can close."], "values": {"filled_shells": {"Ag 4d": {"electrons_per_atom": 9.8, "centre_eV": -3.2, "lower_mark_eV": -4.4, "upper_mark_eV": -1.4}, "Ti 3d": {"electrons_per_atom": 2.6, "centre_eV": -2.48, "lower_mark_eV": null, "upper_mark_eV": -0.7}, "Sn 5s": {"electrons_per_atom": 1.8, "centre_eV": -5.36, "lower_mark_eV": -9.2, "upper_mark_eV": -0.4}, "Sn 5p": {"electrons_per_atom": 1.6, "centre_eV": null, "lower_mark_eV": null, "upper_mark_eV": -1.0}, "S 3p": {"electrons_per_atom": 4.8, "centre_eV": -2.91, "lower_mark_eV": -4.7, "upper_mark_eV": -0.8}}, "shares_within_0.3_eV_of_the_valence_band_top_percent": {"S 3p": 56, "Sn 5s": 13, "Ag 4d": 11, "Ti 3d": 10, "Sn 5p": 6, "the rest": 4}, "shares_within_0.3_eV_of_the_conduction_band_bottom_percent": {"Ti 3d": 66, "Sn 5p": 17, "S 3p": 7, "Ag 4d": 1, "the rest": 9}, "shares_of_the_highest_filled_state_percent": {"S 3p": 57, "Sn 5s": 15, "Ti 3d": 12, "Sn 5p": 7, "Ag 4d": 7, "the rest": 3}, "shares_of_the_lowest_empty_state_percent": {"Ti 3d": 67, "Sn 5p": 22, "S 3p": 3, "Ag 4d": 1, "the rest": 8}}, "structure": {"cell": {"a": 9.053, "b": 6.612, "c": 6.393}, "sites": [["Ag", "4b", 0.2527, 0.1995, 0], ["Ti", "2a", 0, 0.6622, 0.0112], ["Sn", "2a", 0, 0.2623, 0.4764], ["S", "2a", 0, 0.3382, 0.8866], ["S", "2a", 0, 0.6463, 0.3752], ["S", "4b", 0.2017, 0.8254, 0.8952]], "relaxed_in": "r²SCAN", "starting_structure": "a calculated one from the Alexandria database"}, "ground_state": {"method": "r²SCAN", "program": "our DFT code", "energy_above_hull_meV_per_atom": 68, "magnetic_order": "none"}, "notes_on_the_results": {"notes": ["Part of Sn 5p lies far down, among the s bands, which pull its lower mark down to −12.7 eV, and can pull its centre too, which comes out at −4.35 eV, so neither is given as a value.", "Part of Ti 3d lies far down, among the s bands, which pull its lower mark down to −6.9 eV, so that isn't given as a value."]}, "run_times": {"this_property": ["Our DFT code, r²SCAN single point with density of states (16 atoms, 48 k-points, 486-point k-mesh for the density of states): 62 s on 16 vCPUs (AMD EPYC)."]}}